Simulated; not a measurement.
{"material": "amorphous Si₇₁B₂₀Al₉ oxynitride with 20% N", "nominal_atomic_percent": {"Al": 3.35, "B": 7.45, "N": 12.55, "O": 50.22, "Si": 26.43}, "how_its_cells_were_made": "The learned potential PET-MAD-S 1.6 cooled 6 melts of about 101 atoms (starting temperature 3800 to 4500 K) at 110 to 120 K/ps, with its pressure corrected to DFT's, to 45% of their starting temperature, and then to 300 K in a few ps. VASP, in r²SCAN+rVV10 without spin, then relaxed each glass's atoms and volume at 0 K. Springs kept the hot anions from pairing. So fast a quench leaves more disorder than a real glass has, and the composition may really crystallise or unmix.", "caution": "Some of these results are doubtful; see the notes after them.", "cell": "Number 4 of 6. One cell's values scatter about the glass's.", "atoms_in_the_cell": {"Al": 3, "B": 8, "N": 13, "O": 51, "Si": 27}, "structure": {"method": "A learned potential's quench, last relaxed in r²SCAN+rVV10 by our DFT code.", "cubic_cell_side_angstrom": 11.179, "positions_angstrom": {"Al": [[2.49, 0.29, 9.49], [5.73, 11.04, 1.54], [5.75, 5.05, 5.19]], "B": [[9.56, 9.67, 6.86], [1.64, 1.39, 1.17], [11.11, 11.0, 0.39], [5.49, 10.86, 8.94], [6.34, 7.6, 5.12], [4.82, 4.24, 9.47], [7.72, 2.99, 6.02], [10.08, 2.23, 5.75]], "N": [[7.56, 0.0, 0.95], [2.73, 2.25, 5.84], [5.44, 8.78, 5.28], [5.48, 3.23, 10.29], [2.21, 1.06, 2.43], [6.09, 10.02, 7.9], [4.95, 1.56, 1.4], [10.87, 9.85, 10.73], [6.07, 0.52, 9.96], [8.8, 2.28, 6.2], [5.55, 5.48, 9.83], [3.97, 4.76, 5.72], [2.03, 9.61, 9.45]], "O": [[10.48, 3.42, 10.51], [0.97, 3.32, 7.73], [9.1, 0.58, 9.88], [10.49, 5.16, 8.58], [2.74, 9.65, 2.93], [9.99, 10.0, 5.63], [10.25, 0.37, 1.26], [4.44, 10.07, 0.79], [6.49, 6.5, 5.85], [10.42, 3.24, 1.9], [3.87, 4.12, 8.5], [1.76, 0.87, 8.05], [4.42, 8.06, 9.65], [6.03, 5.16, 3.46], [1.93, 5.65, 7.51], [4.12, 10.69, 9.0], [4.58, 8.11, 2.48], [8.83, 1.41, 3.04], [6.81, 7.52, 8.66], [10.68, 7.34, 1.62], [1.5, 2.68, 0.75], [2.19, 11.04, 4.97], [4.48, 0.05, 6.32], [4.47, 6.48, 7.66], [8.42, 6.32, 2.49], [10.64, 5.52, 3.53], [1.58, 4.28, 4.45], [8.45, 8.88, 7.07], [8.05, 4.24, 9.75], [9.63, 5.92, 10.87], [7.02, 4.74, 0.99], [4.36, 0.99, 3.98], [3.65, 3.29, 3.36], [0.02, 1.61, 6.13], [0.6, 7.35, 10.37], [8.18, 3.87, 3.19], [3.63, 8.93, 7.25], [8.14, 9.65, 9.62], [6.84, 7.76, 3.83], [3.39, 1.5, 10.34], [8.94, 10.04, 3.07], [0.72, 5.16, 0.72], [0.26, 10.31, 3.44], [6.04, 10.28, 3.04], [10.36, 3.1, 4.46], [6.65, 3.67, 5.91], [10.07, 7.97, 4.04], [10.9, 5.06, 6.13], [2.21, 8.57, 0.75], [1.19, 0.4, 0.25], [10.24, 10.11, 7.99]], "Si": [[1.8, 10.83, 3.42], [4.89, 1.75, 10.86], [1.41, 1.97, 6.96], [9.78, 10.3, 9.51], [5.33, 6.88, 8.96], [1.2, 8.83, 10.65], [8.84, 0.11, 2.05], [0.21, 3.62, 0.66], [7.64, 0.1, 10.48], [0.51, 4.84, 7.54], [9.87, 6.82, 2.93], [3.52, 5.22, 7.3], [3.04, 3.65, 4.84], [0.05, 4.58, 4.64], [3.84, 1.81, 2.67], [7.35, 8.97, 8.26], [6.67, 4.45, 10.63], [9.62, 4.65, 9.86], [10.13, 9.58, 4.06], [11.02, 6.47, 0.31], [5.64, 8.84, 3.53], [3.49, 9.12, 8.84], [9.4, 2.89, 3.06], [7.32, 5.1, 2.55], [4.91, 9.69, 6.58], [3.51, 9.06, 1.64], [3.47, 0.8, 5.33]]}}, "density": {"method": "The volume that VASP's r²SCAN+rVV10 gave after the learned potential's quench.", "known_error": "It was 4% from the measured density (root mean square) in 45 oxide glasses and dense films.", "g_per_cm3": 2.29}, "thermal_conductivity": {"method": "Calculated by the harmonic theory of Allen and Feldman, in r²SCAN+rVV10 without spin, by our plane-wave PAW DFT code. That relaxed the cell's atoms again at its volume, to 0.003 eV/Å, and found its force constants by perturbation theory, at 500 eV and Γ. They were interpolated to 4×4×4 wavevectors, with the long-ranged forces of the Born charges. A mode's diffusivity sums its couplings to the others by the heat flux, and we gave that sum's delta function a Gaussian's standard deviation of 1.6 meV, which is four spacings of the lower half of the modes. The modes have Bose–Einstein statistics, and the structure is frozen at every temperature. Anharmonicity, the long free paths of sound waves, any electrons' heat and a film's interfaces are left out.", "known_error": "It usually reads low, and it failed its check on films. For about 55 bulk oxide glasses at room temperature, it gave a median 0.8 of the measured value, and 0.65 to 1.1 for eight in ten. About a quarter of those were measured as diffusivities, which we multiplied by our own heat capacities. For 19 oxide and nitride films the median was 0.8 too, but that range was 0.5 to 1.6, and it predicted the changes between one laboratory's films no better than assuming none. In–Zn and In–Ga–Zn oxides read 0.45 to 0.75, and no oxide of Hf or Zr could be checked. Other temperatures are nearly unchecked, and the cold values can be much lower still, as Si₃N₄'s was at 100 K.", "at_300_k_w_per_m_k": 0.873, "along_x_y_and_z_at_300_k_w_per_m_k": [0.873, 0.763, 0.982], "by_temperature_w_per_m_k": {"100 K": 0.409, "150 K": 0.585, "200 K": 0.71, "250 K": 0.803, "300 K": 0.873, "400 K": 0.97, "500 K": 1.03, "600 K": 1.07}}, "dielectric_response": {"method": "Perturbation theory in r²SCAN+rVV10 by our DFT code, on a shifted 2×2×2 mesh, with the ions' part from the harmonic modes at Γ. One soft mode can dominate that part in a cell.", "known_error": "These weren't themselves checked against measurements. In 356 oxide cells both constants were a median 2% above those of a method in VASP, whose static constant erred by about 25% against measured oxides. That one was 1.6 to 1.8 times too high for five of nine films with much La or Zr, and only 0.4 to 0.6 of the four highest measured constants, those of Nb₂O₅, SrTa₂O₆, LaLuO₃ and a bismuth borate.", "electronic_dielectric_constant": 2.43, "static_dielectric_constant": 4.43, "mean_born_charges_e": {"Al": 2.73, "B": 2.05, "N": -1.99, "O": -1.66, "Si": 3.18}}, "notes_on_the_results": {"caution": ["In this cell, as last relaxed in r²SCAN+rVV10 by our DFT code, boron has only two neighbours within 2 Å at 1 of 8 sites. The learned potential's fast quench often leaves such atoms, which a real glass needn't have. In r²SCAN+rVV10, cells with them typically have a harmonic mode at 1,800 to 2,100 cm⁻¹, which cells without them lack."]}, "run_times": ["r²SCAN+rVV10 relaxation, perturbation theory with a field and Allen–Feldman sums in our DFT code (102 atoms): 423 s on 16 vCPUs (AMD EPYC)."]}